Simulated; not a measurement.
{"formula": "Nb2Co2Al", "space_group": "P4/mbm", "property": "plasma frequency and Fermi velocity", "method": {"name": "r²SCAN", "program": "The DFT code and BoltzTraP2 26.3.1", "known_error": "In our tests on 28 metals, its plasma frequencies missed the measured ones by 13% in the median and were mostly too high, most of all in the magnets Fe and FeSn, at 1.7 and 2.6 times the measured."}, "notes": ["BoltzTraP2 interpolated the bands from 612 irreducible k-points. The sums over the Fermi surface are at 300 K, without spin–orbit coupling. The plasma frequency is Drude's, unscreened. All electrons are taken to have one mean free path λ, which isn't calculated. Correlations that make electrons heavier are left out.", "These are the figures of the magnetic order that is given, and can change much with that order.", "The remaining notes are on the crystal's structure and ground state.", "r²SCAN puts the magnetic metals Cr, Fe and Co too low in energy beside many of their compounds, so one that has been made can seem unstable, most of all where that element is among its competing phases.", "r²SCAN can give a metal moments that are too large, or that the real one lacks, and can choose the wrong order."], "structure": {"cell": {"a": 6.853, "c": 3.089}, "sites": [["Nb", "4g", 0.1713, 0.6713, 0], ["Co", "4h", 0.3706, 0.8706, 0.5], ["Al", "2b", 0, 0, 0.5]], "relaxed_in": "r²SCAN", "starting_structure": "a calculated one from the Alexandria database"}, "values": {"plasma_frequency_eV": 2.79, "rms_fermi_velocity_1e5_m_per_s": 2.94, "resistivity_times_mean_free_path_1e-16_ohm_m2": 19.6, "lowest_plasma_frequency_eV": 2.62, "highest_plasma_frequency_eV": 3.1, "resistivity_times_mean_free_path_along_best_axis_1e-16_ohm_m2": 15.5, "resistivity_times_mean_free_path_along_worst_axis_1e-16_ohm_m2": 22.6}, "ground_state": {"method": "r²SCAN", "program": "dft", "energy_above_hull_meV_per_atom": 154, "magnetic_order": "antiferromagnetic"}, "notes_on_the_results": {"notes": ["The plasma frequency is 2.62 eV in the ab plane and 3.10 along c, with a root mean square of 2.79. On their own k-mesh, these sums have 0.50 states per eV and atom at the Fermi level.", "The resistivity times λ is 22.6 × 10⁻¹⁶ Ω m² in the ab plane and 15.5 along c, with a harmonic mean of 19.6."]}, "run_times": {"this_property": ["r²SCAN single point with band energies, 5 runs (10 atoms, 550 k-points, spin-polarised): from 12 s (bands at 99 k-points) to 44 s (bands at 320 k-points) on 16 vCPUs, summing to 2.0 min.", "BoltzTraP2, band interpolation and Boltzmann transport, 3 runs (10 atoms, 12 bands): from 4 s (99 irreducible k-points) to 5 s (612 irreducible k-points) on 4 vCPUs (AMD EPYC), summing to 13 s.", "Together these used 33 vCPU-minutes."]}}